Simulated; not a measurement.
{"formula": "Cr5Ge3", "space_group": "I4/mcm", "property": "magnetic order and moments", "units": {"net spin moment": "μB per formula unit", "spin moment of Cr": "μB"}, "notes": ["An atom's calculated moment is the spin within a sphere whose radius is about 0.4 of its shortest bond. That isn't what is measured: in an ionic crystal it leaves out part of the ion's spin, a tenth in one test. So no difference from a measured moment is worked out.", "A ground state's magnetic order is among collinear orders.", "A ground state's net spin moment is of the spins alone.", "A ground state's spin moment of Cr is of the spin within an atomic sphere.", "A hybrid's magnetic order is among a few collinear orders from r²SCAN's search.", "The starting structure is a calculated one from the Materials Project, with 16 atoms in the primitive cell.", "Each ground state has the lowest of a few collinear magnetic orders, which needn't be the real crystal's.", "A method without structure_from relaxed the crystal itself. Its time sums all of its runs on this crystal, with any search of magnetic orders. A method with structure_from starts from that ground state, whose runs its time leaves out, and so does one with relaxed_again_from, which then relaxes the crystal by its own method. Runs on elements and free atoms, which many crystals share, are mostly left out too. Machines differ, so like runs' times can differ severalfold. K-points are counted before symmetry."], "calculated": {"the local density approximation": [{"method": "LDA", "program": "our DFT code", "values": {"magnetic order": "none", "net spin moment": 0.0, "spin moment of Cr": 0.0}, "vCPU_hours": 1.3, "longest_run": "Our DFT code, LDA single point (16 atoms, 160 k-points, spin-polarised, light settings): 97 s on 4 vCPUs (Intel Xeon)"}], "GGAs": [{"method": "AM05", "program": "VASP 6.6.1", "values": {"magnetic order": "none", "net spin moment": 0.0, "spin moment of Cr": 0.0}}, {"method": "BLYP", "program": "our DFT code", "qualified_as": {"net spin moment": "in its own antiferromagnetic order"}, "values": {"magnetic order": "antiferromagnetic", "net spin moment": 0.0, "spin moment of Cr": 1.71}, "vCPU_hours": 49, "longest_run": "Our DFT code, BLYP single point (16 atoms, 160 k-points, spin-polarised, light settings): 6.7 min on 32 vCPUs (Intel Xeon)"}, {"method": "PBE", "program": "VASP 6.6.1", "qualified_as": {"net spin moment": "in its own antiferromagnetic order"}, "values": {"magnetic order": "antiferromagnetic", "net spin moment": 0.0, "spin moment of Cr": 1.59}}, {"method": "PBE", "program": "our DFT code", "qualified_as": {"net spin moment": "in its own antiferromagnetic order"}, "values": {"magnetic order": "antiferromagnetic", "net spin moment": 0.0, "spin moment of Cr": 1.3}, "vCPU_hours": 60, "longest_run": "Our DFT code, PBE single point (16 atoms, 160 k-points, spin-polarised, light settings): 14 min on 16 vCPUs (Intel Xeon)"}, {"method": "PBEsol", "program": "our DFT code", "values": {"magnetic order": "none", "net spin moment": 0.0, "spin moment of Cr": 0.0}, "vCPU_hours": 2.3, "longest_run": "Our DFT code, PBEsol single point (32 atoms, 80 k-points, spin-polarised, light settings): 95 s on 4 vCPUs (Intel Xeon)"}, {"method": "PBEsol", "program": "VASP 6.6.1", "values": {"magnetic order": "none", "net spin moment": 0.0, "spin moment of Cr": 0.0}}, {"method": "revPBE", "program": "our DFT code", "qualified_as": {"net spin moment": "in its own antiferromagnetic order"}, "caution": "Some of these results are doubtful; see the notes after them.", "values": {"magnetic order": "antiferromagnetic", "net spin moment": 0.0, "spin moment of Cr": 1.85}, "vCPU_hours": 59, "longest_run": "Our DFT code, revPBE single point (16 atoms, 160 k-points, spin-polarised, light settings): 20 min on 16 vCPUs (AMD EPYC)", "notes_on_the_results": {"notes": ["By our own fit to the orders' energies, the couplings compete. So a non-collinear order, which this search leaves out, may be lower."]}}, {"method": "RPBE", "program": "our DFT code", "qualified_as": {"net spin moment": "in its own antiferromagnetic order"}, "values": {"magnetic order": "antiferromagnetic", "net spin moment": 0.0, "spin moment of Cr": 2.15}, "vCPU_hours": 60, "longest_run": "Our DFT code, RPBE single point (16 atoms, 160 k-points, spin-polarised, light settings): 13 min on 16 vCPUs (AMD EPYC)"}], "GGAs with dispersion forces": [{"method": "BEEF-vdW", "program": "VASP 6.6.1", "qualified_as": {"net spin moment": "in its own antiferromagnetic order"}, "values": {"magnetic order": "antiferromagnetic", "net spin moment": 0.0, "spin moment of Cr": 2.09}}, {"method": "optB86b-vdW", "program": "VASP 6.6.1", "qualified_as": {"magnetic order": "undecided", "net spin moment": "in its own antiferromagnetic order"}, "values": {"magnetic order": "antiferromagnetic", "net spin moment": 0.0, "spin moment of Cr": 0.82}}, {"method": "optB88-vdW", "program": "VASP 6.6.1", "qualified_as": {"net spin moment": "in its own antiferromagnetic order"}, "values": {"magnetic order": "antiferromagnetic", "net spin moment": 0.0, "spin moment of Cr": 1.24}}, {"method": "PBE+D3", "program": "our DFT code", "qualified_as": {"magnetic order": "undecided", "net spin moment": "in its own antiferromagnetic order"}, "values": {"magnetic order": "antiferromagnetic", "net spin moment": 0.0, "spin moment of Cr": 0.71}, "vCPU_hours": 3.6, "longest_run": "Our DFT code, PBE+D3 relaxation (16 atoms, 648 k-points, spin-polarised, 7 steps): 4.1 min on 16 vCPUs (Intel Xeon)"}, {"method": "rev-vdW-DF2", "program": "VASP 6.6.1", "qualified_as": {"magnetic order": "undecided", "net spin moment": "in its own antiferromagnetic order"}, "values": {"magnetic order": "antiferromagnetic", "net spin moment": 0.0, "spin moment of Cr": 0.71}}, {"method": "revPBE+D3", "program": "our DFT code", "qualified_as": {"magnetic order": "undecided", "net spin moment": "in its own antiferromagnetic order"}, "values": {"magnetic order": "antiferromagnetic", "net spin moment": 0.0, "spin moment of Cr": 0.76}, "vCPU_hours": 2.6, "longest_run": "Our DFT code, revPBE+D3 single point (32 atoms, 80 k-points, spin-polarised, light settings): 3.1 min on 4 vCPUs (Intel Xeon)"}, {"method": "rVV10", "program": "VASP 6.6.1", "qualified_as": {"net spin moment": "in its own antiferromagnetic order"}, "caution": "Some of these results are doubtful; see the notes after them.", "values": {"magnetic order": "antiferromagnetic", "net spin moment": 0.0, "spin moment of Cr": 1.12}, "notes_on_the_results": {"notes": ["The order that is lowest in the list has no final run to set against this one, so the pattern of the opposed spins is in doubt."]}}, {"method": "vdW-DF-cx", "program": "VASP 6.6.1", "qualified_as": {"magnetic order": "undecided", "net spin moment": "in its own antiferromagnetic order"}, "values": {"magnetic order": "antiferromagnetic", "net spin moment": 0.0, "spin moment of Cr": 0.46}}, {"method": "vdW-DF2", "program": "VASP 6.6.1", "values": {"magnetic order": "ferrimagnetic", "net spin moment": 0.09, "spin moment of Cr": 2.16}}, {"method": "vdW-DF3-opt2", "program": "VASP 6.6.1", "qualified_as": {"magnetic order": "undecided", "net spin moment": "in its own antiferromagnetic order"}, "values": {"magnetic order": "antiferromagnetic", "net spin moment": 0.0, "spin moment of Cr": 0.51}}], "meta-GGAs": [{"method": "MS2", "program": "VASP 6.6.1", "qualified_as": {"net spin moment": "in its own antiferromagnetic order"}, "notes": ["In our tests on magnetic metals, MS2's runs in VASP on one structure settled in states up to 0.17 eV per atom apart."], "values": {"magnetic order": "antiferromagnetic", "net spin moment": 0.0, "spin moment of Cr": 2.51}}, {"method": "revTPSS", "program": "VASP 6.6.1", "qualified_as": {"net spin moment": "in its own antiferromagnetic order"}, "values": {"magnetic order": "antiferromagnetic", "net spin moment": 0.0, "spin moment of Cr": 1.81}}, {"method": "r²SCAN", "program": "our DFT code", "qualified_as": {"magnetic order": "its energy against the other sort of order wasn't established", "net spin moment": "in its own antiferromagnetic order"}, "notes": ["In our tests r²SCAN made most magnetic metals' net moments too large, a few by over half. A weak moment can be several times too large, and even a large one may not be real."], "values": {"magnetic order": "antiferromagnetic", "net spin moment": 0.0, "spin moment of Cr": 3.04}, "vCPU_hours": 20, "longest_run": "Our DFT code, r²SCAN single point (32 atoms, 80 k-points, spin-polarised, light settings): 15 min on 16 vCPUs (Intel Xeon Platinum 8488C)"}, {"method": "r²SCAN", "program": "VASP 6.6.1", "qualified_as": {"magnetic order": "its energy against the other sort of order wasn't established", "net spin moment": "in its own antiferromagnetic order"}, "notes": ["In our tests r²SCAN made most magnetic metals' net moments too large, a few by over half. A weak moment can be several times too large, and even a large one may not be real."], "values": {"magnetic order": "antiferromagnetic", "net spin moment": 0.0, "spin moment of Cr": 3.04}}, {"method": "r²SCAN+D3", "program": "our DFT code", "qualified_as": {"magnetic order": "its energy against the other sort of order wasn't established", "net spin moment": "in its own antiferromagnetic order"}, "notes": ["In our tests, without D3, r²SCAN made most magnetic metals' net moments too large, a few by over half. A weak moment can be several times too large, and even a large one may not be real."], "values": {"magnetic order": "antiferromagnetic", "net spin moment": 0.0, "spin moment of Cr": 2.94}, "vCPU_hours": 49, "longest_run": "Our DFT code, r²SCAN+D3 single point (16 atoms, 160 k-points, spin-polarised, light settings): 8.8 min on 32 vCPUs (Intel Xeon)"}, {"method": "r²SCAN+D4", "program": "our DFT code", "qualified_as": {"magnetic order": "its energy against the other sort of order wasn't established", "net spin moment": "in its own antiferromagnetic order"}, "notes": ["In our tests, without D4, r²SCAN made most magnetic metals' net moments too large, a few by over half. A weak moment can be several times too large, and even a large one may not be real."], "values": {"magnetic order": "antiferromagnetic", "net spin moment": 0.0, "spin moment of Cr": 3.09}, "vCPU_hours": 33, "longest_run": "Our DFT code, r²SCAN+D4 single point (16 atoms, 160 k-points, spin-polarised, light settings): 6.2 min on 16 vCPUs (Intel Xeon)"}, {"method": "r²SCAN+rVV10", "program": "our DFT code", "qualified_as": {"magnetic order": "its energy against the other sort of order wasn't established", "net spin moment": "in its own antiferromagnetic order"}, "notes": ["In our tests, without rVV10, r²SCAN made most magnetic metals' net moments too large, a few by over half. A weak moment can be several times too large, and even a large one may not be real."], "values": {"magnetic order": "antiferromagnetic", "net spin moment": 0.0, "spin moment of Cr": 2.97}, "vCPU_hours": 51, "longest_run": "Our DFT code, r²SCAN+rVV10 single point (32 atoms, 80 k-points, spin-polarised, light settings): 16 min on 16 vCPUs (Intel Xeon)"}, {"method": "SCAN", "program": "VASP 6.6.1", "qualified_as": {"magnetic order": "its energy against the other sort of order wasn't established", "net spin moment": "in its own antiferromagnetic order"}, "values": {"magnetic order": "antiferromagnetic", "net spin moment": 0.0, "spin moment of Cr": 2.9}}], "hybrid functionals": [{"method": "B3LYP", "program": "our DFT code", "qualified_as": {"magnetic order": "its energy against the other sort of order wasn't established", "net spin moment": "in its own antiferromagnetic order"}, "values": {"magnetic order": "antiferromagnetic", "net spin moment": 0.0, "spin moment of Cr": 3.54}, "vCPU_hours": 32, "longest_run": "Our DFT code, B3LYP relaxation (16 atoms, 45 k-points, spin-polarised, 8 steps): 27 min on 16 vCPUs (AMD EPYC)", "notes_on_the_results": {"notes": ["Its relaxed structure has space group I-4c2."]}}, {"method": "HSE06", "program": "our DFT code", "qualified_as": {"magnetic order": "its energy against the other sort of order wasn't established", "net spin moment": "in its own antiferromagnetic order"}, "values": {"magnetic order": "antiferromagnetic", "net spin moment": 0.0, "spin moment of Cr": 3.57}, "vCPU_hours": 25, "longest_run": "Our DFT code, r²SCAN single point (32 atoms, 80 k-points, spin-polarised, light settings): 15 min on 16 vCPUs (Intel Xeon Platinum 8488C)"}, {"method": "HSE06+D3", "program": "our DFT code", "qualified_as": {"magnetic order": "its energy against the other sort of order wasn't established", "net spin moment": "in its own antiferromagnetic order"}, "values": {"magnetic order": "antiferromagnetic", "net spin moment": 0.0, "spin moment of Cr": 3.43}, "vCPU_hours": 63, "longest_run": "Our DFT code, r²SCAN+rVV10 single point (32 atoms, 80 k-points, spin-polarised, light settings): 16 min on 16 vCPUs (Intel Xeon)"}, {"method": "HSEsol", "program": "our DFT code", "qualified_as": {"magnetic order": "its energy against the other sort of order wasn't established", "net spin moment": "in its own antiferromagnetic order"}, "values": {"magnetic order": "antiferromagnetic", "net spin moment": 0.0, "spin moment of Cr": 3.46}, "vCPU_hours": 25, "longest_run": "Our DFT code, r²SCAN single point (32 atoms, 80 k-points, spin-polarised, light settings): 15 min on 16 vCPUs (Intel Xeon Platinum 8488C)"}, {"method": "PBE0", "program": "our DFT code", "qualified_as": {"magnetic order": "its energy against the other sort of order wasn't established", "net spin moment": "in its own antiferromagnetic order"}, "values": {"magnetic order": "antiferromagnetic", "net spin moment": 0.0, "spin moment of Cr": 3.57}, "vCPU_hours": 28, "longest_run": "Our DFT code, PBE0 relaxation (16 atoms, 45 k-points, spin-polarised, 5 steps): 17 min on 16 vCPUs (AMD EPYC)"}, {"method": "r²SCAN0", "program": "our DFT code", "qualified_as": {"magnetic order": "its energy against the other sort of order wasn't established", "net spin moment": "in its own antiferromagnetic order"}, "values": {"magnetic order": "antiferromagnetic", "net spin moment": 0.0, "spin moment of Cr": 3.71}, "vCPU_hours": 32, "longest_run": "Our DFT code, r²SCAN0 relaxation (16 atoms, 45 k-points, spin-polarised, 6 steps): 33 min on 16 vCPUs (Intel Xeon)"}, {"method": "r²SCANh", "program": "our DFT code", "qualified_as": {"magnetic order": "its energy against the other sort of order wasn't established", "net spin moment": "in its own antiferromagnetic order"}, "values": {"magnetic order": "antiferromagnetic", "net spin moment": 0.0, "spin moment of Cr": 3.46}, "vCPU_hours": 28, "longest_run": "Our DFT code, r²SCANh relaxation (16 atoms, 45 k-points, spin-polarised, 5 steps): 24 min on 16 vCPUs (Intel Xeon)"}]}, "without_a_value": [{"methods": ["LAK in VASP", "r²SCAN in ABINIT", "r²SCAN-L in VASP", "OFR2 in VASP"], "why": "It gave no result. It was stopped before it finished."}, {"methods": ["PBE+U in our DFT code"], "why": "Our set-up doesn't run it: PBE+U's Hubbard U and elements' energies were fitted to oxides, and don't hold in an alloy."}]}